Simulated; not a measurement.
{"formula": "Pd2CuZn3", "space_group": "P4/mmm", "property": "electron–phonon coupling and superconductivity", "method": {"name": "Harmonic phonons and their coupling to the electrons by linear response in r²SCAN, without spin–orbit coupling, and then the isotropic Eliashberg equations, with an assumed μ* of 0.13, the conventional value (arXiv:cond-mat/9604124), which we take at the phonons' root mean square energy", "program": "dft", "known_error": "In our tests on 39 superconductors it gave 0.3 to 5.5 times the measured transition temperature, and typically 1.3 times, on 20 its λ was typically 1.5 times the value inferred from experiment, and a few metals that hardly superconduct, or don't, got transitions of up to 12 K."}, "notes": ["The mesh of phonons stands for a supercell 12 Å wide. The electrons' smearing of 0.4 eV, with which the phonons were calculated, can hide a weak charge-density wave. For the sums over the Fermi surface, the phonons and their coupling were interpolated onto a much denser mesh.", "With an eighth of the points on the mesh for the Fermi surface, λ comes out within 1%. The full mesh's density of states is within 3% of the converged one. The phonons' own mesh wasn't refined. At q = (0, 0, 0.5), q = (0.5, 0, 0.5) and q = (0.5, 0.5, 0.5) in the reciprocal axes of the cell that is given, where a distortion would double the primitive cell, the phonons are merely interpolated, so an instability there could be missed.", "A transition temperature of zero means that none was found down to 0.1 K."], "caution": "Some of these results are doubtful; see the notes after them.", "structure": {"cell": {"a": 2.942, "c": 9.321}, "sites": [["Pd", "2g", 0, 0, 0.3285], ["Cu", "1a", 0, 0, 0], ["Zn", "1d", 0.5, 0.5, 0.5], ["Zn", "2h", 0.5, 0.5, 0.1548]], "relaxed_in": "r²SCAN", "starting_structure": "a calculated one from the Alexandria database"}, "values": {"electron_phonon_coupling_lambda": 0.25, "lambda_by_the_element_that_moves": {"Pd": 0.09, "Cu": 0.05, "Zn": 0.11}, "three_lowest_branches_share_of_lambda_percent": 41, "most_strongly_coupled_share_of_the_zone_that_gives_half_of_lambda_percent": 45, "superconducting_temperature_K": 0.0, "superconducting_temperature_at_other_mu_star_K": {"0.10": 0, "0.16": 0}, "superconducting_temperature_anisotropic_K": 0.0, "sommerfeld_coefficient_with_phonon_enhancement_mJ_per_K2_per_mol_of_formula_units": 4.3, "states_of_both_spins_at_fermi_level_per_eV_per_atom": 0.24, "plasma_energy_eV": 7.2, "root_mean_square_fermi_speed_1e6_m_per_s": 1.04, "coupling_weighted_logarithmic_mean_phonon_energy_meV": 12, "coupling_weighted_root_mean_square_phonon_energy_meV": 15, "lambda_times_mean_square_phonon_energy_meV2": 60, "phonon_energy_below_which_half_of_lambda_lies_meV": 13, "highest_phonon_energy_meV": 28}, "ground_state": {"method": "r²SCAN", "program": "dft", "energy_above_hull_meV_per_atom": 15, "magnetic_order": "none"}, "notes_on_the_results": {"notes": ["The values aren't for the structure given, but for the one to which it relaxes again in r²SCAN, where its volume is the same and its cell's proportions change by 3%.", "The density of states is averaged over much less than 0.1 eV, and a mean over that range differs from it."]}, "run_times": {"this_property": ["r²SCAN single point, 2 runs (6 atoms): 7 s (1,152 k-points) and 10 s (128 k-points) on 4 vCPUs.", "r²SCAN relaxation (6 atoms, 486 k-points, 6 steps): 15 s on 4 vCPUs (AMD EPYC).", "r²SCAN DFPT electron–phonon coupling with its ground state, Boltzmann resistivity and Eliashberg equations (6 atoms, 432 k-points, 16-point q-mesh, 8,192-point fine k- and q-mesh): 17 min on 60 vCPUs (Intel Xeon).", "Together these used 17 vCPU-hours."]}}